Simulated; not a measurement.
{"formula": "SrVF6", "space_group": "P-1", "property": "orbital make-up of the electronic states", "method": {"name": "r²SCAN+U (U = 1 eV on V), with Löwdin's projections of the states", "program": "our DFT code", "known_error": "In our tests on eleven compounds of Cr to Ni, VASP's U, which acts on other orbitals than our DFT code's, gave the d states 1 to 9 points more of the valence edge, in one made the lowest empty state another band's, and moved the d states' centre up by up to 0.4 eV and the anion's p down by up to 0.6 in the five where those were compared, while another choice of orbitals often changes a share by 10 to 60% of itself."}, "notes": ["Our DFT code projects the states on free atoms' orbitals, made orthogonal by Löwdin's method, and our own script averages over energy, so counts and shares are approximate.", "A shell's centre is the mean energy of the middle 80% of its filled states, over all its element's atoms, and its marks are the means around their 10% and 90% points. Its count includes its share of the bonds, so a formally empty shell has one too.", "What a shell has below the lowest energy that is counted, as in the 2s bands of N, O and F, is left out, so its count can be short.", "Energies are from the valence-band top, and states are counted down to −12 eV. A shell may have gaps between its marks, so its centre is a mean and needn't be a level. Weight in a distant band can pull a mark far out, and the centre too.", "The U lowers the filled states of the shell that it acts on and raises the empty ones, so these figures depend on its size.", "The shares of the highest filled and the lowest empty state are means over any states that are degenerate with them. Those within 0.3 eV can differ, since a flatter band nearby can outweigh that state.", "The rest of the states lies in shells that aren't named, such as most elements' outer s, or in no orbital, as between the atoms. Most metals' empty p shells aren't projected on, so their neighbours' counts and shares take in part of that weight.", "The empty d shell of Sr is projected on for the shares, and not for the counts.", "The d shell of Sr is wide enough to take in part of the neighbours' states, so its weight in the filled states can be too high.", "The remaining notes are on the crystal's structure and ground state.", "In our tests on five chlorides and bromides, the gap in r²SCAN with a U was up to 1.5 eV too narrow. We have tested no fluoride, whose gap may be several eV too narrow.", "r²SCAN+U can choose the wrong magnetic order, or give one to a crystal that really has none.", "A U can give moments to a compound with one d electron that really has none, as it does the metal SrVO₃, and VO₂, whose ions really pair.", "With a U, an order of the d orbitals can distort a crystal far more than it really does."], "caution": "The crystal's structure or ground state is in some doubt; see the notes after the results.", "values": {"filled_shells": {"V 3d": {"electrons_per_atom": 2.7, "centre_eV": -4.16, "lower_mark_eV": -6.1, "upper_mark_eV": 0.0}, "F 2p": {"electrons_per_atom": 5.6, "centre_eV": -4.09, "lower_mark_eV": -5.7, "upper_mark_eV": -2.8}}, "shares_within_0.3_eV_of_the_valence_band_top_percent": {"V 3d": 70, "F 2p": 27, "Sr 4d": 1, "the rest": 2}, "shares_within_0.3_eV_of_the_conduction_band_bottom_percent": {"V 3d": 80, "F 2p": 18, "Sr 4d": 1, "the rest": 2}, "shares_of_the_highest_filled_state_percent": {"V 3d": 69, "F 2p": 29, "the rest": 2}, "shares_of_the_lowest_empty_state_percent": {"V 3d": 82, "F 2p": 13, "Sr 4d": 3, "the rest": 1}, "other_spins_edge_below_the_valence_band_top_eV": 2.31, "other_spins_edge_above_the_conduction_band_bottom_eV": 0.76, "top_and_bottom_have_opposite_spins": false}, "structure": {"cell": {"a": 4.626, "b": 4.646, "c": 4.819, "alpha": 98.12, "beta": 98.09, "gamma": 98.47}, "sites": [["Sr", "1a", 0, 0, 0], ["V", "1h", 0.5, 0.5, 0.5], ["F", "2i", 0.1886, 0.2582, 0.5767], ["F", "2i", 0.2504, 0.5716, 0.1878], ["F", "2i", 0.4251, 0.8165, 0.747]], "relaxed_in": "r²SCAN+U (U = 1 eV on V)", "starting_structure": "a calculated one from the Open Quantum Materials Database"}, "ground_state": {"method": "r²SCAN+U", "program": "our DFT code", "energy_above_hull_meV_per_atom": 0, "magnetic_order": "ferromagnetic", "kind_of_order_is_decided_in_this_method": false}, "notes_on_the_results": {"notes": ["The remaining notes are on the crystal's structure and ground state.", "The crystal's relaxation moved far from the starting structure.", "The crystal's relaxation began in space group Fm-3m with 8 atoms in the primitive cell, and didn't keep that symmetry.", "The magnetic order is undecided, since the lowest states are too close to rank with confidence.", "The gap depends on the order: in r²SCAN+U and on the same k-points, another state, with opposed spins and no net moment, has a gap that is 0.11 eV wider.", "The electrons with a U may settle in several states, and this is the lowest that a search found in this cell."]}, "run_times": {"this_property": ["Our DFT code, r²SCAN+U single point with density of states, 2 runs (8 atoms, 6×6×6 k-mesh, 12×12×12 k-mesh for the density of states, spin-polarised): 49 s each on 16 vCPUs (AMD EPYC).", "Of these, the runs added for the analysis of the shells (methods run: r²SCAN+U) used 13 vCPU-minutes.", "Of these, the runs added for the analysis of the band edges (methods run: r²SCAN+U) used 13 vCPU-minutes.", "A calculation may also rest on runs that weren't added for it."]}}